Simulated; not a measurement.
{"formula": "Cs2AgInF6", "space_group": "Fm-3m", "property": "spin–orbit splittings at the band edges", "method": {"name": "r²SCAN with spin–orbit coupling", "program": "dft", "known_error": "In our tests on 11 semiconductors with no atom heavier than tellurium, r²SCAN's split-off energies were typically 5% under the measured ones (in Carrier and Wei, arXiv:cond-mat/0403409), while its gaps are usually too narrow, and its spin splittings have had only one test against measurement (Sakano et al., arXiv:1205.3005)."}, "notes": ["The bands, and so the gap, were made self-consistent with spin–orbit coupling, with no atom moved.", "The crystal has an inversion, which with time reversal keeps every level twofold, so no band's spins are split.", "Coordinates of k are in the reciprocal axes of the conventional cell.", "The remaining notes are on the crystal's structure and ground state.", "r²SCAN puts Cu's and Ag's filled d levels too high, so such a compound's gap is typically 1 to 2 eV too narrow, and can close."], "structure": {"cell": {"a": 9.055}, "sites": [["Cs", "8c", 0.25, 0.25, 0.25], ["Ag", "4a", 0, 0, 0], ["In", "4b", 0.5, 0.5, 0.5], ["F", "24e", 0.2696, 0, 0]], "relaxed_in": "r²SCAN", "starting_structure": "a calculated one from the Materials Project"}, "values": {"r²SCAN_gap_without_the_coupling_eV": 2.75, "r²SCAN_gap_with_the_coupling_eV": 2.7, "valence_top_at": "near k = (0.67, 0, 0)", "conduction_bottom_at": "Γ", "valence_spin_splitting_meV": 0, "valence_spin_splitting_coefficient_α_eV_Å": 0, "conduction_spin_splitting_meV": 0, "conduction_spin_splitting_coefficient_α_eV_Å": 0}, "ground_state": {"method": "r²SCAN", "program": "dft", "energy_above_hull_meV_per_atom": 0, "magnetic_order": "none"}, "notes_on_the_results": {"notes": ["Without the coupling, neither edge is a threefold level that lies clear of the other bands, so no split-off energy is given."]}, "run_times": {"this_property": ["r²SCAN+SOC single point with band energies (10 atoms, 4×4×4 k-mesh, with a search for the band edges over many further k-points): 7 s on 16 vCPUs (AMD EPYC)."]}}